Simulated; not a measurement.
{"material": "amorphous SiO₂/largely crystalline HfO₂ with an oxide layer of P, at 3.6×10¹⁴ cations/cm²", "family": "thinner and thicker dipole layers between amorphous silica and largely crystalline hafnia", "design": {"dopant": "P", "codopant": null, "share": 50, "cations": 4}, "added_cations_1e14_per_cm2": {"P": 3.63}, "method": "Learned potentials made this structure. NEP89 quenched the two films, and PET-MAD relaxed them, and then, with every mass set to 25 u, melted the middle of the stack at 5000 K, held it at 3200 K for 4.5 ps, cooled it to 1400 K in 9 ps and then to 100 K, and relaxed it. r²SCAN at 500 eV (PAW, Γ point, dipole correction) then relaxed it for up to 12 steps, towards 0.12 eV/Å. Atoms tagged 0 stayed where the potentials put them, and those tagged 2 moved as one body. The undoped stacks' and crystalline oxides' values were calculated beforehand in the DFT code, with the same PAW files. A threshold shift is the vacuum step of a blank, which is the same stack with a layer of HfO₂, less this stack's. In trials with P alone, at eight cations a cell, no chain of bonds joined the silica to the hafnia in 3 of 16 cells. The shift of such a cell is that of two separate faces with the oxide between them, and not of a bonded gate stack. The blank's layer has as many cations as this one. What HSE06 adds to the blank is taken from a blank with eight. No cell was tested for whether bonds still join the silica to the hafnia.", "check_against_measurements": "At this dose the method failed its check. With La, Al and Y, mean shifts from the blank were 0.165 V off, where predicting no shift gives 0.166, though the three came out in the measured order. From the stack with no layer, which wasn't the check's zero, they were 0.05 V off. The measured values were interpolated or scaled from other doses, and the other elements and quantities are unchecked at this one. No measured shift was compared for P.", "limits": "There is no silicon channel, gate metal or fixed charge, and the layer was put at the interface by hand. The potentials have no explicit long-range electrostatics. PET-MAD's energies favour large dipoles more than r²SCAN's do, so it probably exaggerates differences between layers. The slab's free faces can set its gap. The melt's height is fixed by an assumed volume for each oxide, which the added thickness mostly repeats.", "note": "This is one small glass. Its step scatters from glass to glass by 0.6 to 1.2 V, depending on the layer, so only the mean of many is a prediction. A state's shares are as the DFT code divides it among the atoms, and another division would give other shares.", "zero_of_the_shifts": "The blank only adds HfO₂ to HfO₂, which should shift nothing, yet its vacuum step lies 0.21 ± 0.05 V from that of the stack with no layer, for an unknown cause. So the zero of these shifts is unsure by about that much, and those from the blank were mostly more negative than the measured ones.", "threshold_shift_of_all_cells_V": {"mean": -0.43, "standard_error": 0.091, "cells": 123, "mean_from_the_stack_with_no_layer": -0.207}, "r2SCAN": {"vacuum_step_hafnia_less_silica_eV": -0.976, "slab_gap_eV": 4.244, "highest_filled_state_shares": {"O": 0.95, "Si": 0.0, "Hf": 0.05, "P": 0.0}, "lowest_empty_state_shares": {"O": 0.4, "Si": 0.0, "Hf": 0.58, "P": 0.02}, "threshold_shift_V": -1.016, "largest_force_left_eV_per_angstrom": 0.099, "dopants": {"P": {"effective_coordination_number": 3.91, "oxygen_bond_angstrom": 1.537, "share_of_its_oxygens_on_Si": 0.06, "share_of_its_oxygens_on_Hf": 0.88}}, "Si_O_Si_bridges": 46, "oxygens_on_one_Si": 4, "O_O_bonds": 0}, "structure_from_the_learned_potentials": {"cell_angstrom": [10.5, 10.5, 28.0], "elements": "O O O Si O Si O Si O O O Si Si O Si O Si O O Si O O O Si Si O O O Si Si O Si O Si O Si O Si O Si O O Si O Si O O O O Si O O O O O O O O O O Si O Si O Si O O O O O Si O Hf Hf O Hf O O O O O O Hf O Hf Hf O Hf O Hf O O O O O Hf Hf Hf O O Hf O Hf O O O O Hf Hf O O O Hf O O O Hf O O Hf O O O Hf O O O O O O Hf O Hf O O O Hf O O Hf O O Hf O P O P O O O P O O P O O O O", "tags": "11101001101000111110100100000011100101010110010010110101001111001000111022211212212212111122111211121212112121212212112221222121211121221212122111111111111111", "positions_angstrom": [[5.408, 5.432, 9.287], [4.111, 3.267, 10.328], [4.672, 0.04, 9.559], [3.048, 6.274, 8.236], [6.344, 7.941, 9.743], [3.704, 4.766, 5.77], [3.866, 1.414, 7.281], [2.83, 2.137, 10.327], [2.32, 9.36, 9.713], [5.513, 8.206, 5.156], [8.037, 6.506, 11.187], [8.765, 9.824, 6.089], [5.03, 0.634, 8.098], [2.208, 0.648, 5.332], [3.547, 9.937, 10.61], [9.376, 0.774, 11.883], [5.589, 6.963, 8.75], [8.191, 9.23, 10.922], [0.224, 2.718, 12.945], [8.962, 6.721, 6.28], [6.162, 7.808, 12.324], [8.94, 5.704, 7.559], [10.147, 10.12, 5.244], [4.558, 7.376, 12.346], [7.987, 1.631, 8.075], [7.657, 6.452, 5.309], [0.04, 3.918, 8.717], [5.44, 9.821, 7.206], [5.764, 9.775, 5.599], [8.961, 4.293, 8.356], [3.144, 0.882, 11.333], [9.054, 0.077, 10.485], [1.663, 3.17, 10.673], [3.611, 1.467, 5.681], [2.461, 5.691, 5.168], [7.23, 7.92, 11.094], [8.666, 0.412, 7.278], [10.277, 4.209, 12.474], [1.766, 6.825, 7.414], [1.313, 10.34, 8.897], [6.324, 6.992, 7.353], [8.1, 4.368, 9.692], [4.881, 4.71, 10.666], [6.371, 1.542, 8.148], [6.106, 6.777, 5.748], [4.45, 10.493, 16.294], [8.414, 3.063, 7.426], [5.112, 5.533, 5.345], [2.035, 1.324, 9.072], [1.471, 6.856, 5.805], [8.37, 1.278, 9.626], [10.388, 10.183, 9.663], [4.819, 0.511, 5.004], [4.228, 5.999, 11.468], [8.879, 8.308, 6.685], [6.245, 4.397, 11.498], [3.632, 4.993, 7.391], [3.628, 3.132, 5.358], [3.916, 8.736, 11.628], [2.268, 5.501, 9.481], [9.791, 1.406, 13.284], [10.341, 0.129, 14.145], [1.202, 9.896, 5.751], [1.726, 8.403, 5.271], [7.749, 4.897, 11.176], [1.096, 9.805, 7.355], [4.09, 7.516, 8.434], [7.354, 10.024, 5.272], [8.674, 4.166, 12.277], [0.263, 5.05, 11.172], [1.077, 4.46, 9.891], [10.402, 6.494, 5.538], [4.14, 9.608, 22.562], [9.397, 9.603, 22.574], [5.287, 0.855, 22.996], [2.97, 9.55, 18.878], [1.722, 4.479, 19.321], [0.36, 2.603, 21.178], [9.463, 0.96, 18.981], [5.612, 6.107, 21.177], [5.283, 4.358, 22.991], [9.851, 9.816, 17.051], [4.136, 6.104, 22.561], [8.143, 2.603, 20.991], [5.767, 0.924, 17.61], [1.478, 0.855, 21.46], [7.124, 4.322, 19.449], [9.645, 9.185, 15.211], [4.175, 0.902, 18.858], [8.494, 9.266, 18.914], [0.363, 9.605, 21.179], [8.138, 6.107, 20.99], [1.577, 0.63, 19.34], [10.462, 5.663, 16.171], [4.937, 2.903, 17.269], [1.473, 7.854, 21.456], [8.081, 6.135, 18.85], [3.377, 2.903, 18.91], [3.922, 7.892, 17.907], [2.847, 0.86, 22.935], [0.477, 1.028, 17.681], [0.04, 7.849, 22.989], [3.091, 6.24, 18.867], [5.282, 7.855, 22.993], [0.257, 5.172, 13.727], [6.864, 1.01, 19.337], [8.101, 0.855, 22.953], [3.806, 7.054, 15.821], [4.137, 2.604, 22.564], [9.505, 4.562, 18.636], [2.886, 6.101, 20.972], [9.484, 7.635, 19.058], [1.474, 4.353, 21.457], [2.892, 9.616, 20.974], [4.62, 5.146, 16.072], [5.618, 9.608, 21.182], [8.124, 3.204, 15.59], [2.317, 5.868, 17.064], [2.843, 4.356, 22.93], [9.395, 2.601, 22.574], [0.358, 6.102, 21.174], [6.98, 7.842, 19.389], [8.097, 7.856, 22.947], [6.728, 4.356, 21.473], [0.04, 4.352, 22.992], [7.444, 2.007, 17.108], [2.89, 2.603, 20.973], [4.26, 4.633, 19.038], [2.844, 7.857, 22.925], [8.564, 1.96, 14.183], [8.296, 2.688, 18.875], [9.837, 7.327, 14.467], [9.392, 6.101, 22.573], [7.671, 9.138, 15.108], [8.097, 4.354, 22.947], [8.147, 9.613, 20.991], [0.715, 4.383, 17.555], [0.044, 0.852, 22.994], [1.87, 7.926, 19.397], [6.732, 0.856, 21.476], [4.041, 7.025, 13.825], [5.617, 2.605, 21.183], [6.727, 7.856, 21.474], [1.876, 2.666, 17.54], [5.614, 4.059, 16.389], [2.458, 0.814, 14.885], [9.85, 5.835, 14.806], [8.521, 5.101, 14.797], [5.684, 7.829, 15.874], [9.899, 2.761, 16.871], [6.978, 8.431, 16.312], [7.97, 7.44, 16.926], [2.095, 10.219, 17.116], [3.001, 10.276, 15.766], [6.922, 4.638, 16.98], [6.126, 3.309, 15.134], [2.856, 8.796, 15.334], [6.854, 9.587, 17.385]]}, "structure_after_r2SCAN": {"cell_angstrom": [10.5, 10.5, 28.0], "elements": "O O O Si O Si O Si O O O Si Si O Si O Si O O Si O O O Si Si O O O Si Si O Si O Si O Si O Si O Si O O Si O Si O O O O Si O O O O O O O O O O Si O Si O Si O O O O O Si O Hf Hf O Hf O O O O O O Hf O Hf Hf O Hf O Hf O O O O O Hf Hf Hf O O Hf O Hf O O O O Hf Hf O O O Hf O O O Hf O O Hf O O O Hf O O O O O O Hf O Hf O O O Hf O O Hf O O Hf O P O P O O O P O O P O O O O", "tags": "11101001101000111110100100000011100101010110010010110101001111001000111022211212212212111122111211121212112121212212112221222121211121221212122111111111111111", "positions_angstrom": [[5.414, 5.543, 9.373], [4.089, 3.396, 10.41], [4.684, 0.102, 9.57], [3.048, 6.274, 8.236], [6.348, 8.105, 9.69], [3.704, 4.766, 5.77], [3.866, 1.414, 7.281], [2.82, 2.244, 10.351], [2.33, 9.448, 9.696], [5.513, 8.206, 5.156], [8.024, 6.669, 11.053], [8.765, 9.824, 6.089], [5.03, 0.634, 8.098], [2.208, 0.648, 5.332], [3.537, 10.043, 10.602], [9.471, 1.042, 11.901], [5.602, 7.044, 8.761], [8.214, 9.416, 10.955], [0.26, 3.149, 12.98], [8.962, 6.721, 6.28], [6.201, 7.968, 12.288], [8.94, 5.704, 7.559], [10.147, 10.12, 5.244], [4.598, 7.563, 12.364], [7.987, 1.631, 8.075], [7.657, 6.452, 5.309], [0.04, 3.918, 8.717], [5.44, 9.821, 7.206], [5.764, 9.775, 5.599], [8.961, 4.293, 8.356], [3.14, 0.978, 11.332], [9.109, 0.25, 10.542], [1.622, 3.242, 10.693], [3.611, 1.467, 5.681], [2.461, 5.691, 5.168], [7.246, 8.099, 11.042], [8.666, 0.412, 7.278], [10.29, 4.612, 12.454], [1.766, 6.825, 7.414], [1.324, 10.427, 8.883], [6.324, 6.992, 7.353], [8.133, 4.414, 9.719], [4.877, 4.832, 10.757], [6.371, 1.542, 8.148], [6.106, 6.777, 5.748], [4.537, 11.348, 16.282], [8.414, 3.063, 7.426], [5.112, 5.533, 5.345], [2.056, 1.418, 9.067], [1.471, 6.856, 5.805], [8.394, 1.384, 9.63], [10.421, 10.321, 9.696], [4.819, 0.511, 5.004], [4.252, 6.123, 11.594], [8.879, 8.308, 6.685], [6.271, 4.523, 11.536], [3.632, 4.993, 7.391], [3.628, 3.132, 5.358], [3.927, 8.856, 11.602], [2.295, 5.513, 9.482], [9.844, 1.808, 13.266], [10.505, 0.642, 14.202], [1.202, 9.896, 5.751], [1.726, 8.403, 5.271], [7.746, 5.064, 11.149], [1.096, 9.805, 7.355], [4.09, 7.516, 8.434], [7.354, 10.024, 5.272], [8.68, 4.512, 12.35], [0.243, 5.242, 11.046], [1.066, 4.508, 9.864], [10.402, 6.494, 5.538], [4.259, 10.655, 22.506], [9.516, 10.65, 22.518], [5.406, 1.902, 22.94], [3.064, 10.532, 18.8], [1.824, 5.492, 19.242], [0.48, 3.65, 21.122], [9.536, 2.028, 18.89], [5.731, 7.154, 21.121], [5.402, 5.405, 22.935], [9.947, 10.702, 17.077], [4.255, 7.152, 22.505], [8.262, 3.651, 20.935], [5.863, 1.78, 17.555], [1.597, 1.902, 21.404], [7.248, 5.414, 19.41], [9.819, 9.767, 15.327], [4.27, 1.843, 18.821], [8.626, 10.346, 18.876], [0.482, 10.652, 21.123], [8.257, 7.154, 20.934], [1.668, 1.619, 19.253], [10.759, 6.502, 15.914], [5.098, 3.775, 17.247], [1.592, 8.901, 21.4], [8.299, 7.198, 18.852], [3.483, 3.85, 18.861], [4.073, 8.831, 17.914], [2.966, 1.907, 22.879], [0.546, 1.98, 17.611], [0.159, 8.897, 22.933], [3.222, 7.203, 18.844], [5.401, 8.903, 22.937], [0.289, 5.765, 13.525], [6.95, 2.05, 19.269], [8.22, 1.903, 22.897], [3.961, 7.87, 15.822], [4.256, 3.652, 22.508], [9.64, 5.574, 18.518], [3.005, 7.149, 20.916], [9.641, 8.716, 19.021], [1.593, 5.4, 21.401], [3.01, 10.663, 20.918], [5.052, 6.127, 16.273], [5.737, 10.655, 21.126], [8.248, 3.807, 15.406], [2.518, 6.787, 16.99], [2.962, 5.404, 22.874], [9.514, 3.648, 22.518], [0.477, 7.149, 21.118], [7.139, 8.88, 19.33], [8.216, 8.903, 22.891], [6.847, 5.403, 21.417], [0.159, 5.399, 22.936], [7.577, 2.683, 16.939], [3.009, 3.65, 20.917], [4.368, 5.566, 19.029], [2.963, 8.904, 22.869], [8.608, 2.369, 14.143], [8.281, 3.754, 18.698], [9.852, 8.003, 14.247], [9.511, 7.148, 22.517], [7.88, 9.988, 15.061], [8.216, 5.402, 22.891], [8.266, 10.66, 20.935], [0.836, 5.325, 17.459], [0.163, 1.9, 22.938], [1.986, 8.919, 19.34], [6.851, 1.904, 21.42], [4.079, 7.448, 13.879], [5.736, 3.653, 21.127], [6.846, 8.904, 21.418], [1.966, 3.618, 17.48], [5.874, 4.878, 16.398], [2.654, 1.605, 14.716], [9.972, 6.524, 14.623], [8.671, 5.766, 14.774], [5.814, 8.774, 15.781], [9.978, 3.699, 16.736], [7.118, 9.321, 16.246], [8.106, 8.291, 16.829], [2.163, 11.121, 16.998], [3.118, 11.108, 15.677], [7.276, 5.16, 17.014], [6.234, 4.196, 15.063], [3.015, 9.604, 15.29], [6.994, 10.467, 17.319]]}, "run_times": ["melt and quench of 2 cells with the learned potential PET-MAD, 64 runs (158 atoms): 2,179 to 6,415 s each on 4 vCPUs (AMD EPYC, Intel Xeon).", "r²SCAN relaxation, 128 runs (158 atoms): 103 to 735 s each on 16 vCPUs (AMD EPYC, Intel Xeon).", "HSE06 single point, 4 runs (158 atoms): 361 to 470 s each on 16 vCPUs (AMD EPYC)."]}